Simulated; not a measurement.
{"series": "On fluorides and fluorinated surfaces, a metal atom takes 4 H in exchange for the surface's halide", "what_changes": "the surface", "about": "These values are gathered from the members' own records, and the series may have further members that aren't given here. A pair of members is compared in the methods that have both. The methods disagree on it if two put it in opposite orders, each by more than any stated margin, and it's otherwise too close to tell if one is within that margin. Signs are counted likewise. A percentage is null where the mean size is within the margin. Agreement between methods doesn't show that they're right.", "quantities": [{"quantity": "the energy to take up the last ligand from its acid, in eV", "methods_and_checks": ["A model of a step in thermal atomic layer etching. Materials and reagents are varied systematically, so this pair needn't be a known or workable etch. Each value is the energy of its equation's right side less the left, so a large positive one is a very unfavourable step. What isn't in square brackets is a gas. Each gas is the one written molecule, though some would condense or form dimers, as those of Al and Ga do strongly. Plane-wave PAW DFT, with no zero-point terms. Learned potentials proposed the structures, r²SCAN+rVV10 converged them, and any other method is a single point on those. RPBE has no dispersion term, so can put a state that dispersion binds, as it does a large adsorbed molecule, far too high. This sort missed our check against the temperatures at which chlorosilanes and TiCl₄ begin to etch fluoride powders, which tests only an order. Over 17 cases, the energy of an atom's whole removal from one flat face in r²SCAN+rVV10 put 28 of 38 like pairs (74%) in the measured order, where the mark was 75% and chance gives 50%. Those cases rest on seven slabs, and no other ligand or sort of surface was tested. With two or more ligands on the atom, one search alone can miss a far lower form. "], "members": [{"member": "HfF₄(-111)", "note": "[Hf with 3 H] + H₂ → [Hf with 4 H] + HF. With 3 H, a form with a ligand on a neighbouring atom may lie lower. With 3 H, 1 H lies under the surface, and no way there was calculated. So that state's energy isn't that of binding on top. With 4 H, a form with a ligand on a neighbouring atom may lie lower. With 4 H, 2 H lie under the surface, and no way there was calculated. So that state's energy isn't that of binding on top. This slab ends otherwise than ZrF₄'s of the same face, with two terminal F on the site for one, so their difference isn't the element's.", "r²SCAN+rVV10": 2.09, "HSE06-D3(BJ)": 1.79, "rev-vdW-DF2": 1.91, "RPBE": 1.64, "ωB97M-V": 1.99}, {"member": "HfF₄(100)", "note": "[Hf with 3 H] + H₂ → [Hf with 4 H] + HF. With 3 H, a form with a ligand on a neighbouring atom may lie lower. With 3 H, 2 H lie under the surface, and no way there was calculated. So that state's energy isn't that of binding on top. With 4 H, a form with a ligand on a neighbouring atom may lie lower. With 4 H, 3 H lie under the surface, and no way there was calculated. So that state's energy isn't that of binding on top.", "r²SCAN+rVV10": 2.13, "HSE06-D3(BJ)": 1.9, "rev-vdW-DF2": 2.0, "RPBE": 1.88, "ωB97M-V": 2.09}, {"member": "HfF₄(100) with one added HfF₄ unit", "note": "[Hf with 3 H] + H₂ → [Hf with 4 H] + HF. It starts from a rebuilt surface, 0.09 eV below the prepared one in r²SCAN+rVV10, in which the Hf atom has 6 F as neighbours. HSE06-D3(BJ), rev-vdW-DF2 and above all RPBE put the prepared surface below the rebuilt one, which shifts their values wherever only one side is rebuilt. With 3 H, a form with a ligand on a neighbouring atom may lie lower. With 3 H, 1 H lies under the surface, and no way there was calculated. So that state's energy isn't that of binding on top. With 3 H, the Hf atom has moved 2.8 Å from its place in the rebuilt surface. With 4 H, a form with a ligand on a neighbouring atom may lie lower. With 4 H, 1 H lies under the surface, and no way there was calculated. So that state's energy isn't that of binding on top. With 4 H, the Hf atom has moved 2.8 Å from its place in the rebuilt surface.", "r²SCAN+rVV10": 1.94, "HSE06-D3(BJ)": 1.63, "rev-vdW-DF2": 1.76, "RPBE": 1.48, "ωB97M-V": 1.84}, {"member": "SnF₄(001)", "note": "[Sn with 3 H] + H₂ → [Sn with 4 H] + HF. With 3 H, 1 H lies under the surface, and no way there was calculated. So that state's energy isn't that of binding on top. With 4 H, 1 H lies under the surface, and no way there was calculated. So that state's energy isn't that of binding on top. By a learned potential, the surface with 4 H on its Sn atom and 4 F fewer is metastable by about 2.7 eV.", "r²SCAN+rVV10": 1.28, "HSE06-D3(BJ)": 1.04, "rev-vdW-DF2": 0.97, "RPBE": 0.72, "ωB97M-V": 1.24}, {"member": "amorphous HfF₄", "note": "[Hf with 3 H] + H₂ → [Hf with 4 H] + HF. With 3 H, a form with a ligand on a neighbouring atom may lie lower. With 3 H, 2 H lie under the surface, and no way there was calculated. So that state's energy isn't that of binding on top. With 3 H, 1 of the surface's own F has gone to a new site, and that state's energy includes this, on which the methods can differ much. With 4 H, a form with a ligand on a neighbouring atom may lie lower. With 4 H, 2 H lie under the surface, and no way there was calculated. So that state's energy isn't that of binding on top. With 4 H, 1 of the surface's own F has gone to a new site, and that state's energy includes this, on which the methods can differ much. Its own record lists a doubt.", "r²SCAN+rVV10": 1.9, "HSE06-D3(BJ)": 1.59, "rev-vdW-DF2": 1.72, "RPBE": 1.43, "ωB97M-V": 1.83}, {"member": "amorphous HfOF₂", "note": "[Hf with 3 H] + H₂ → [Hf with 4 H] + HF. It starts from a rebuilt surface, 0.24 eV below the prepared one in r²SCAN+rVV10, in which the Hf atom has moved 2.1 Å and has 6 F and 1 O as neighbours. With 3 H, a form with a ligand on a neighbouring atom may lie lower. With 4 H, a form with a ligand on a neighbouring atom may lie lower. Its own record lists a doubt.", "r²SCAN+rVV10": 2.04, "HSE06-D3(BJ)": 1.76, "rev-vdW-DF2": 1.91, "RPBE": 1.69, "ωB97M-V": 1.94}, {"member": "amorphous HfO₂ with 6.7 F per nm²", "note": "[Hf with 3 H] + H₂ → [Hf with 4 H] + HF. It starts from a rebuilt surface, 0.21 eV below the prepared one in r²SCAN+rVV10, in which the Hf atom has 5 F and 1 O as neighbours. An O and an F beside that atom have traded sites. With 3 H, a form with a ligand on a neighbouring atom may lie lower. With 4 H, a form with a ligand on a neighbouring atom may lie lower. With 4 H, 1 H lies under the surface, and no way there was calculated. So that state's energy isn't that of binding on top. The whole face can rebuild to a lower form. Its own record lists a doubt.", "r²SCAN+rVV10": 2.16, "HSE06-D3(BJ)": 1.88, "rev-vdW-DF2": 2.04, "RPBE": 1.88, "ωB97M-V": 2.06}, {"member": "amorphous ZrF₄", "note": "[Zr with 3 H] + H₂ → [Zr with 4 H] + HF. With 3 H, a form with a ligand on a neighbouring atom may lie lower. With 3 H, 1 H lies under the surface, and no way there was calculated. So that state's energy isn't that of binding on top. With 4 H, a form with a ligand on a neighbouring atom may lie lower. With 4 H, 2 H lie under the surface, and no way there was calculated. So that state's energy isn't that of binding on top. Its own record lists a doubt.", "r²SCAN+rVV10": 2.11, "HSE06-D3(BJ)": 1.93, "rev-vdW-DF2": 2.02, "RPBE": 2.01, "ωB97M-V": 2.06}, {"member": "fluorinated anatase TiO₂(101), with 10.3 F per nm²", "note": "One of its states wasn't found as a sound minimum, though it may have one."}, {"member": "fluorinated monoclinic HfO₂(-111), with 18.3 F per nm²", "note": "[Hf with 3 H] + H₂ → [Hf with 4 H] + HF. It starts from a rebuilt surface, 1.19 eV below the prepared one in r²SCAN+rVV10, in which the Hf atom has already come out onto the surface, 6.3 Å from its site, and has 6 F as neighbours. An O and an F have also traded sites 8 Å from that atom, which gives 0.2 eV of that gain. With 3 H, a form with a ligand on a neighbouring atom may lie lower. With 3 H, 1 H lies under the surface, and no way there was calculated. So that state's energy isn't that of binding on top. With 3 H, 2 of the surface's own O have changed site. That state's energy includes this, on which the methods can differ much. With 3 H, the Hf atom has sunk back towards the slab, which undoes part of the rebuilding. With 4 H, a form with a ligand on a neighbouring atom may lie lower. With 4 H, 1 of the surface's own O has changed site. That state's energy includes this, on which the methods can differ much. With 4 H, the Hf atom has sunk back towards the slab, which undoes part of the rebuilding. The whole face can rebuild to a lower form. Its own record lists a doubt.", "r²SCAN+rVV10": 2.13, "HSE06-D3(BJ)": 1.69, "rev-vdW-DF2": 1.9, "ωB97M-V": 1.97}, {"member": "fluorinated monoclinic ZrO₂(-111), with 18.0 F per nm²", "note": "[Zr with 3 H] + H₂ → [Zr with 4 H] + HF. It starts from a rebuilt surface, 0.85 eV below the prepared one in r²SCAN+rVV10, in which the Zr atom has already come out onto the surface, 6.4 Å from its site, and has 6 F as neighbours. An O and an F have also traded sites 8 Å from that atom, which gives 0.2 eV of that gain. With 3 H, a form with a ligand on a neighbouring atom may lie lower. With 3 H, 1 H lies under the surface, and no way there was calculated. So that state's energy isn't that of binding on top. With 3 H, 2 of the surface's own O have changed site. That state's energy includes this, on which the methods can differ much. With 3 H, the Zr atom has sunk back towards the slab, which undoes part of the rebuilding. With 4 H, a form with a ligand on a neighbouring atom may lie lower. With 4 H, 1 H lies under the surface, and no way there was calculated. So that state's energy isn't that of binding on top. With 4 H, 2 of the surface's own O have changed site. That state's energy includes this, on which the methods can differ much. With 4 H, the Zr atom has sunk back towards the slab, which undoes part of the rebuilding. The whole face can rebuild to a lower form. Its own record lists a doubt.", "r²SCAN+rVV10": 2.13, "HSE06-D3(BJ)": 1.91, "rev-vdW-DF2": 2.09, "RPBE": 2.0, "ωB97M-V": 1.98}, {"member": "fluorinated rutile SnO₂(110), with 9.3 F per nm²", "note": "[Sn with 3 H] + H₂ → [Sn with 4 H] + HF. With 3 H, 2 of the surface's own O have changed site. That state's energy includes this, on which the methods can differ much. With 3 H, the Sn atom has moved 5.9 Å from its site, and is already partly removed. With 4 H, the Sn atom has moved 7.2 Å from its site, and is already partly removed. By a learned potential, the surface with 3 H on its Sn atom and 3 F fewer is metastable by about 4.8 eV. Its own record lists a doubt.", "r²SCAN+rVV10": 1.44, "HSE06-D3(BJ)": 1.27, "rev-vdW-DF2": 1.18, "RPBE": 0.9, "ωB97M-V": 1.45}, {"member": "β-ZrF₄(-111)", "note": "[Zr with 3 H] + H₂ → [Zr with 4 H] + HF. With 3 H, a form with a ligand on a neighbouring atom may lie lower. With 3 H, 2 H lie under the surface, and no way there was calculated. So that state's energy isn't that of binding on top. With 3 H, the Zr atom has moved 3.1 Å from its site. With 4 H, a form with a ligand on a neighbouring atom may lie lower. With 4 H, 2 H lie under the surface, and no way there was calculated. So that state's energy isn't that of binding on top. With 4 H, the Zr atom has moved 3.1 Å from its site.", "r²SCAN+rVV10": 1.91, "HSE06-D3(BJ)": 1.6, "rev-vdW-DF2": 1.77, "RPBE": 1.5, "ωB97M-V": 1.82}, {"member": "β-ZrF₄(100)", "note": "[Zr with 3 H] + H₂ → [Zr with 4 H] + HF. With 3 H, a form with a ligand on a neighbouring atom may lie lower. With 3 H, 1 H lies under the surface, and no way there was calculated. So that state's energy isn't that of binding on top. With 4 H, a form with a ligand on a neighbouring atom may lie lower. With 4 H, 2 H lie under the surface, and no way there was calculated. So that state's energy isn't that of binding on top.", "r²SCAN+rVV10": 2.09, "HSE06-D3(BJ)": 1.8, "rev-vdW-DF2": 1.97, "RPBE": 1.81, "ωB97M-V": 1.95}, {"member": "β-ZrF₄(100) with one added ZrF₄ unit", "note": "[Zr with 3 H] + H₂ → [Zr with 4 H] + HF. It starts from a rebuilt surface, 0.06 eV below the prepared one in r²SCAN+rVV10, in which the Zr atom has 6 F as neighbours. HSE06-D3(BJ), rev-vdW-DF2 and above all RPBE put the prepared surface below the rebuilt one, which shifts their values wherever only one side is rebuilt. With 3 H, a form with a ligand on a neighbouring atom may lie lower. With 3 H, 1 H lies under the surface, and no way there was calculated. So that state's energy isn't that of binding on top. With 3 H, the Zr atom has moved 2.8 Å from its place in the rebuilt surface. With 4 H, a form with a ligand on a neighbouring atom may lie lower. With 4 H, 1 H lies under the surface, and no way there was calculated. So that state's energy isn't that of binding on top. With 4 H, the Zr atom has moved 2.8 Å from its place in the rebuilt surface.", "r²SCAN+rVV10": 1.92, "HSE06-D3(BJ)": 1.63, "rev-vdW-DF2": 1.77, "RPBE": 1.49, "ωB97M-V": 1.85}]}, {"quantity": "the energy for the atom to leave with its ligands, in eV", "methods_and_checks": ["A model of a step in thermal atomic layer etching. Materials and reagents are varied systematically, so this pair needn't be a known or workable etch. Each value is the energy of its equation's right side less the left, so a large positive one is a very unfavourable step. What isn't in square brackets is a gas. Each gas is the one written molecule, though some would condense or form dimers, as those of Al and Ga do strongly. Plane-wave PAW DFT, with no zero-point terms. Learned potentials proposed the structures, r²SCAN+rVV10 converged them, and any other method is a single point on those. RPBE has no dispersion term, so can put a state that dispersion binds, as it does a large adsorbed molecule, far too high. This sort missed our check against the temperatures at which chlorosilanes and TiCl₄ begin to etch fluoride powders, which tests only an order. Over 17 cases, the energy of an atom's whole removal from one flat face in r²SCAN+rVV10 put 28 of 38 like pairs (74%) in the measured order, where the mark was 75% and chance gives 50%. Those cases rest on seven slabs, and no other ligand or sort of surface was tested. With two or more ligands on the atom, one search alone can miss a far lower form. "], "members": [{"member": "HfF₄(-111)", "note": "[Hf with 4 H] → [vacancy] + HfH₄. With 4 H, a form with a ligand on a neighbouring atom may lie lower. With 4 H, 2 H lie under the surface, and no way there was calculated. So that state's energy isn't that of binding on top. This slab ends otherwise than ZrF₄'s of the same face, with two terminal F on the site for one, so their difference isn't the element's.", "r²SCAN+rVV10": 4.13, "HSE06-D3(BJ)": 4.2, "rev-vdW-DF2": 3.9, "RPBE": 3.07, "ωB97M-V": 3.85}, {"member": "HfF₄(100)", "note": "[Hf with 4 H] → [vacancy] + HfH₄. With 4 H, a form with a ligand on a neighbouring atom may lie lower. With 4 H, 3 H lie under the surface, and no way there was calculated. So that state's energy isn't that of binding on top.", "r²SCAN+rVV10": 4.33, "HSE06-D3(BJ)": 4.14, "rev-vdW-DF2": 3.78, "RPBE": 2.26, "ωB97M-V": 4.13}, {"member": "HfF₄(100) with one added HfF₄ unit", "note": "[Hf with 4 H] → [vacancy] + HfH₄. It starts from a rebuilt surface, 0.09 eV below the prepared one in r²SCAN+rVV10, in which the Hf atom has 6 F as neighbours. HSE06-D3(BJ), rev-vdW-DF2 and above all RPBE put the prepared surface below the rebuilt one, which shifts their values wherever only one side is rebuilt. With 4 H, a form with a ligand on a neighbouring atom may lie lower. With 4 H, 1 H lies under the surface, and no way there was calculated. So that state's energy isn't that of binding on top. With 4 H, the Hf atom has moved 2.8 Å from its place in the rebuilt surface.", "r²SCAN+rVV10": 3.96, "HSE06-D3(BJ)": 3.87, "rev-vdW-DF2": 3.6, "RPBE": 2.51, "ωB97M-V": 3.71}, {"member": "SnF₄(001)", "note": "[Sn with 4 H] → [vacancy] + SnH₄. With 4 H, 1 H lies under the surface, and no way there was calculated. So that state's energy isn't that of binding on top. By a learned potential, the surface with 4 H on its Sn atom and 4 F fewer is metastable by about 2.7 eV.", "r²SCAN+rVV10": 2.82, "HSE06-D3(BJ)": 2.67, "rev-vdW-DF2": 2.32, "RPBE": 1.06, "ωB97M-V": 2.57}, {"member": "amorphous HfF₄", "note": "[Hf with 4 H] → [vacancy] + HfH₄. With 4 H, a form with a ligand on a neighbouring atom may lie lower. With 4 H, 2 H lie under the surface, and no way there was calculated. So that state's energy isn't that of binding on top. With 4 H, 1 of the surface's own F has gone to a new site, and that state's energy includes this, on which the methods can differ much. Its own record lists a doubt.", "HSE06-D3(BJ)": 4.57, "rev-vdW-DF2": 4.14, "RPBE": 3.38, "ωB97M-V": 4.2}, {"member": "amorphous HfOF₂", "note": "[Hf with 4 H] → [vacancy] + HfH₄. It starts from a rebuilt surface, 0.24 eV below the prepared one in r²SCAN+rVV10, in which the Hf atom has moved 2.1 Å and has 6 F and 1 O as neighbours. With 4 H, a form with a ligand on a neighbouring atom may lie lower. Its own record lists a doubt.", "r²SCAN+rVV10": 4.83, "HSE06-D3(BJ)": 4.64, "rev-vdW-DF2": 4.29, "RPBE": 2.8, "ωB97M-V": 4.7}, {"member": "amorphous HfO₂ with 6.7 F per nm²", "note": "[Hf with 4 H] → [vacancy] + HfH₄. It starts from a rebuilt surface, 0.21 eV below the prepared one in r²SCAN+rVV10, in which the Hf atom has 5 F and 1 O as neighbours. An O and an F beside that atom have traded sites. With 4 H, a form with a ligand on a neighbouring atom may lie lower. With 4 H, 1 H lies under the surface, and no way there was calculated. So that state's energy isn't that of binding on top. Around the vacancy, 1 of the surface's own O has changed site. That state's energy includes this, on which the methods can differ much. The whole face can rebuild to a lower form. Its own record lists a doubt.", "r²SCAN+rVV10": 5.51, "HSE06-D3(BJ)": 5.5, "rev-vdW-DF2": 4.89, "RPBE": 3.51, "ωB97M-V": 5.46}, {"member": "amorphous ZrF₄", "note": "[Zr with 4 H] → [vacancy] + ZrH₄. With 4 H, a form with a ligand on a neighbouring atom may lie lower. With 4 H, 2 H lie under the surface, and no way there was calculated. So that state's energy isn't that of binding on top. Its own record lists a doubt.", "r²SCAN+rVV10": 4.4, "HSE06-D3(BJ)": 4.39, "rev-vdW-DF2": 4.08, "ωB97M-V": 4.13}, {"member": "fluorinated anatase TiO₂(101), with 10.3 F per nm²", "note": "One of its states wasn't found as a sound minimum, though it may have one."}, {"member": "fluorinated monoclinic HfO₂(-111), with 18.3 F per nm²", "note": "[Hf with 4 H] → [vacancy] + HfH₄. It starts from a rebuilt surface, 1.19 eV below the prepared one in r²SCAN+rVV10, in which the Hf atom has already come out onto the surface, 6.3 Å from its site, and has 6 F as neighbours. An O and an F have also traded sites 8 Å from that atom, which gives 0.2 eV of that gain. With 4 H, a form with a ligand on a neighbouring atom may lie lower. With 4 H, 1 of the surface's own O has changed site. That state's energy includes this, on which the methods can differ much. With 4 H, the Hf atom has sunk back towards the slab, which undoes part of the rebuilding. The whole face can rebuild to a lower form. Its own record lists a doubt.", "r²SCAN+rVV10": 4.01, "HSE06-D3(BJ)": 4.07, "rev-vdW-DF2": 3.5, "RPBE": 1.83, "ωB97M-V": 3.75}, {"member": "fluorinated monoclinic ZrO₂(-111), with 18.0 F per nm²", "note": "[Zr with 4 H] → [vacancy] + ZrH₄. It starts from a rebuilt surface, 0.85 eV below the prepared one in r²SCAN+rVV10, in which the Zr atom has already come out onto the surface, 6.4 Å from its site, and has 6 F as neighbours. An O and an F have also traded sites 8 Å from that atom, which gives 0.2 eV of that gain. With 4 H, a form with a ligand on a neighbouring atom may lie lower. With 4 H, 1 H lies under the surface, and no way there was calculated. So that state's energy isn't that of binding on top. With 4 H, 2 of the surface's own O have changed site. That state's energy includes this, on which the methods can differ much. With 4 H, the Zr atom has sunk back towards the slab, which undoes part of the rebuilding. The whole face can rebuild to a lower form. Its own record lists a doubt.", "HSE06-D3(BJ)": 4.31, "rev-vdW-DF2": 3.71, "RPBE": 1.46, "ωB97M-V": 4.09}, {"member": "fluorinated rutile SnO₂(110), with 9.3 F per nm²", "note": "[Sn with 4 H] → [vacancy] + SnH₄. With 4 H, the Sn atom has moved 7.2 Å from its site, and is already partly removed. By a learned potential, the surface with 4 H on its Sn atom and 4 F fewer is metastable by about 4.7 eV. Its own record lists a doubt.", "r²SCAN+rVV10": 1.13, "HSE06-D3(BJ)": 1.18, "rev-vdW-DF2": 0.99, "RPBE": 0.44, "ωB97M-V": 1.11}, {"member": "β-ZrF₄(-111)", "note": "[Zr with 4 H] → [vacancy] + ZrH₄. With 4 H, a form with a ligand on a neighbouring atom may lie lower. With 4 H, 2 H lie under the surface, and no way there was calculated. So that state's energy isn't that of binding on top. With 4 H, the Zr atom has moved 3.1 Å from its site.", "r²SCAN+rVV10": 4.48, "HSE06-D3(BJ)": 4.59, "rev-vdW-DF2": 4.21, "RPBE": 3.25, "ωB97M-V": 4.15}, {"member": "β-ZrF₄(100)", "note": "[Zr with 4 H] → [vacancy] + ZrH₄. With 4 H, a form with a ligand on a neighbouring atom may lie lower. With 4 H, 2 H lie under the surface, and no way there was calculated. So that state's energy isn't that of binding on top.", "r²SCAN+rVV10": 4.37, "HSE06-D3(BJ)": 4.29, "rev-vdW-DF2": 3.86, "RPBE": 2.36, "ωB97M-V": 4.22}, {"member": "β-ZrF₄(100) with one added ZrF₄ unit", "note": "[Zr with 4 H] → [vacancy] + ZrH₄. It starts from a rebuilt surface, 0.06 eV below the prepared one in r²SCAN+rVV10, in which the Zr atom has 6 F as neighbours. HSE06-D3(BJ), rev-vdW-DF2 and above all RPBE put the prepared surface below the rebuilt one, which shifts their values wherever only one side is rebuilt. With 4 H, a form with a ligand on a neighbouring atom may lie lower. With 4 H, 1 H lies under the surface, and no way there was calculated. So that state's energy isn't that of binding on top. With 4 H, the Zr atom has moved 2.8 Å from its place in the rebuilt surface.", "r²SCAN+rVV10": 3.97, "HSE06-D3(BJ)": 3.95, "rev-vdW-DF2": 3.68, "RPBE": 2.59, "ωB97M-V": 3.72}]}, {"quantity": "the energy of the whole removal from this site, in eV", "methods_and_checks": ["A model of a step in thermal atomic layer etching. Materials and reagents are varied systematically, so this pair needn't be a known or workable etch. Each value is the energy of its equation's right side less the left, so a large positive one is a very unfavourable step. What isn't in square brackets is a gas. Each gas is the one written molecule, though some would condense or form dimers, as those of Al and Ga do strongly. Plane-wave PAW DFT, with no zero-point terms. Learned potentials proposed the structures, r²SCAN+rVV10 converged them, and any other method is a single point on those. RPBE has no dispersion term, so can put a state that dispersion binds, as it does a large adsorbed molecule, far too high. This sort missed our check against the temperatures at which chlorosilanes and TiCl₄ begin to etch fluoride powders, which tests only an order. Over 17 cases, the energy of an atom's whole removal from one flat face in r²SCAN+rVV10 put 28 of 38 like pairs (74%) in the measured order, where the mark was 75% and chance gives 50%. Those cases rest on seven slabs, and no other ligand or sort of surface was tested. With two or more ligands on the atom, one search alone can miss a far lower form. "], "members": [{"member": "HfF₄(-111)", "note": "[surface] + 4 H₂ → [vacancy] + HfH₄ + 4 HF. This slab ends otherwise than ZrF₄'s of the same face, with two terminal F on the site for one, so their difference isn't the element's.", "r²SCAN+rVV10": 12.59, "HSE06-D3(BJ)": 11.6, "rev-vdW-DF2": 11.76, "RPBE": 10.1, "ωB97M-V": 11.96}, {"member": "HfF₄(100)", "note": "[surface] + 4 H₂ → [vacancy] + HfH₄ + 4 HF.", "r²SCAN+rVV10": 13.27, "HSE06-D3(BJ)": 12.04, "rev-vdW-DF2": 12.1, "RPBE": 9.74, "ωB97M-V": 12.7}, {"member": "HfF₄(100) with one added HfF₄ unit", "note": "[surface] + 4 H₂ → [vacancy] + HfH₄ + 4 HF. It starts from a rebuilt surface, 0.09 eV below the prepared one in r²SCAN+rVV10, in which the Hf atom has 6 F as neighbours. HSE06-D3(BJ), rev-vdW-DF2 and above all RPBE put the prepared surface below the rebuilt one, which shifts their values wherever only one side is rebuilt.", "r²SCAN+rVV10": 11.84, "HSE06-D3(BJ)": 10.42, "rev-vdW-DF2": 10.68, "RPBE": 8.15, "ωB97M-V": 11.28}, {"member": "SnF₄(001)", "note": "[surface] + 4 H₂ → [vacancy] + SnH₄ + 4 HF.", "r²SCAN+rVV10": 6.12, "HSE06-D3(BJ)": 4.85, "rev-vdW-DF2": 4.67, "RPBE": 2.66, "ωB97M-V": 5.39}, {"member": "amorphous HfF₄", "note": "[surface] + 4 H₂ → [vacancy] + HfH₄ + 4 HF. Its own record lists a doubt.", "r²SCAN+rVV10": 12.62, "HSE06-D3(BJ)": 11.53, "rev-vdW-DF2": 11.64, "RPBE": 9.65, "ωB97M-V": 12.07}, {"member": "amorphous HfOF₂", "note": "[surface] + 4 H₂ → [vacancy] + HfH₄ + 4 HF. It starts from a rebuilt surface, 0.24 eV below the prepared one in r²SCAN+rVV10, in which the Hf atom has moved 2.1 Å and has 6 F and 1 O as neighbours. Its own record lists a doubt.", "r²SCAN+rVV10": 12.82, "HSE06-D3(BJ)": 11.45, "rev-vdW-DF2": 11.66, "RPBE": 9.15, "ωB97M-V": 12.3}, {"member": "amorphous HfO₂ with 6.7 F per nm²", "note": "[surface] + 4 H₂ → [vacancy] + HfH₄ + 4 HF. It starts from a rebuilt surface, 0.21 eV below the prepared one in r²SCAN+rVV10, in which the Hf atom has 5 F and 1 O as neighbours. An O and an F beside that atom have traded sites. Around the vacancy, 1 of the surface's own O has changed site. That state's energy includes this, on which the methods can differ much. The whole face can rebuild to a lower form. Its own record lists a doubt.", "r²SCAN+rVV10": 14.15, "HSE06-D3(BJ)": 13.08, "rev-vdW-DF2": 13.04, "RPBE": 10.9, "ωB97M-V": 13.67}, {"member": "amorphous ZrF₄", "note": "[surface] + 4 H₂ → [vacancy] + ZrH₄ + 4 HF. Its own record lists a doubt.", "r²SCAN+rVV10": 12.66, "HSE06-D3(BJ)": 11.67, "rev-vdW-DF2": 11.95, "RPBE": 10.46, "ωB97M-V": 12.15}, {"member": "fluorinated anatase TiO₂(101), with 10.3 F per nm²", "note": "[surface] + 4 H₂ → [vacancy] + TiH₄ + 4 HF. Around the vacancy, 1 of the surface's own O has changed site. That state's energy includes this, on which the methods can differ much.", "r²SCAN+rVV10": 12.86, "HSE06-D3(BJ)": 11.98, "rev-vdW-DF2": 11.95, "RPBE": 9.86, "ωB97M-V": 11.97}, {"member": "fluorinated monoclinic HfO₂(-111), with 18.3 F per nm²", "note": "[surface] + 4 H₂ → [vacancy] + HfH₄ + 4 HF. It starts from a rebuilt surface, 1.19 eV below the prepared one in r²SCAN+rVV10, in which the Hf atom has already come out onto the surface, 6.3 Å from its site, and has 6 F as neighbours. An O and an F have also traded sites 8 Å from that atom, which gives 0.2 eV of that gain. The whole face can rebuild to a lower form. Its own record lists a doubt.", "r²SCAN+rVV10": 12.4, "HSE06-D3(BJ)": 11.4, "rev-vdW-DF2": 11.6, "RPBE": 9.96, "ωB97M-V": 11.88}, {"member": "fluorinated monoclinic ZrO₂(-111), with 18.0 F per nm²", "note": "[surface] + 4 H₂ → [vacancy] + ZrH₄ + 4 HF. It starts from a rebuilt surface, 0.85 eV below the prepared one in r²SCAN+rVV10, in which the Zr atom has already come out onto the surface, 6.4 Å from its site, and has 6 F as neighbours. An O and an F have also traded sites 8 Å from that atom, which gives 0.2 eV of that gain. The whole face can rebuild to a lower form. Its own record lists a doubt.", "r²SCAN+rVV10": 12.35, "HSE06-D3(BJ)": 11.4, "rev-vdW-DF2": 11.65, "RPBE": 10.01, "ωB97M-V": 11.88}, {"member": "fluorinated rutile SnO₂(110), with 9.3 F per nm²", "note": "[surface] + 4 H₂ → [vacancy] + SnH₄ + 4 HF. Its own record lists a doubt.", "r²SCAN+rVV10": 7.51, "HSE06-D3(BJ)": 6.54, "rev-vdW-DF2": 6.08, "RPBE": 3.87, "ωB97M-V": 7.08}, {"member": "β-ZrF₄(-111)", "note": "[surface] + 4 H₂ → [vacancy] + ZrH₄ + 4 HF.", "r²SCAN+rVV10": 12.43, "HSE06-D3(BJ)": 11.36, "rev-vdW-DF2": 11.58, "RPBE": 9.64, "ωB97M-V": 11.92}, {"member": "β-ZrF₄(100)", "note": "[surface] + 4 H₂ → [vacancy] + ZrH₄ + 4 HF.", "r²SCAN+rVV10": 13.14, "HSE06-D3(BJ)": 12.04, "rev-vdW-DF2": 12.12, "RPBE": 9.77, "ωB97M-V": 12.67}, {"member": "β-ZrF₄(100) with one added ZrF₄ unit", "note": "[surface] + 4 H₂ → [vacancy] + ZrH₄ + 4 HF. It starts from a rebuilt surface, 0.06 eV below the prepared one in r²SCAN+rVV10, in which the Zr atom has 6 F as neighbours. HSE06-D3(BJ), rev-vdW-DF2 and above all RPBE put the prepared surface below the rebuilt one, which shifts their values wherever only one side is rebuilt.", "r²SCAN+rVV10": 11.79, "HSE06-D3(BJ)": 10.48, "rev-vdW-DF2": 10.77, "RPBE": 8.25, "ωB97M-V": 11.3}], "agreement": {"margin": 0.03, "all methods but RPBE": {"on_each_member's_sign": {"agree": 15, "disagree": 0}, "on_each_pair's_order": {"agree": 90, "disagree": 11, "too_close_to_tell": 4}}, "all methods": {"on_each_member's_sign": {"agree": 15, "disagree": 0}, "on_each_pair's_order": {"agree": 74, "disagree": 29, "too_close_to_tell": 2}}, "HSE06-D3(BJ) against r²SCAN+rVV10": {"on_each_member's_sign": {"agree": 15, "disagree": 0}, "on_each_pair's_order": {"agree": 96, "disagree": 5, "too_close_to_tell": 4}, "mean_difference": -1.11, "mean_absolute_difference_as_percent_of_the_mean_size": 9.4, "mean_absolute_difference_in_changes_between_members_as_percent_of_their_mean_size": 9.7}, "rev-vdW-DF2 against r²SCAN+rVV10": {"on_each_member's_sign": {"agree": 15, "disagree": 0}, "on_each_pair's_order": {"agree": 93, "disagree": 5, "too_close_to_tell": 7}, "mean_difference": -1.02, "mean_absolute_difference_as_percent_of_the_mean_size": 8.6, "mean_absolute_difference_in_changes_between_members_as_percent_of_their_mean_size": 13.6}, "ωB97M-V against r²SCAN+rVV10": {"on_each_member's_sign": {"agree": 15, "disagree": 0}, "on_each_pair's_order": {"agree": 96, "disagree": 3, "too_close_to_tell": 6}, "mean_difference": -0.555, "mean_absolute_difference_as_percent_of_the_mean_size": 4.7, "mean_absolute_difference_in_changes_between_members_as_percent_of_their_mean_size": 6.0}, "RPBE against r²SCAN+rVV10": {"on_each_member's_sign": {"agree": 15, "disagree": 0}, "on_each_pair's_order": {"agree": 76, "disagree": 25, "too_close_to_tell": 4}, "mean_difference": -3.09, "mean_absolute_difference_as_percent_of_the_mean_size": 26.0, "mean_absolute_difference_in_changes_between_members_as_percent_of_their_mean_size": 31.0}}}, {"quantity": "the energy of the whole removal from the bulk crystal, in eV", "methods_and_checks": ["A model of a step in thermal atomic layer etching. Materials and reagents are varied systematically, so this pair needn't be a known or workable etch. Each value is the energy of its equation's right side less the left, so a large positive one is a very unfavourable step. What isn't in square brackets is a gas. Each gas is the one written molecule, though some would condense or form dimers, as those of Al and Ga do strongly. Plane-wave PAW DFT, with no zero-point terms. Learned potentials proposed the structures, r²SCAN+rVV10 converged them, and any other method is a single point on those. RPBE has no dispersion term, so can put a state that dispersion binds, as it does a large adsorbed molecule, far too high. This sort missed our check against the temperatures at which chlorosilanes and TiCl₄ begin to etch fluoride powders, which tests only an order. Over 17 cases, the energy of an atom's whole removal from one flat face in r²SCAN+rVV10 put 28 of 38 like pairs (74%) in the measured order, where the mark was 75% and chance gives 50%. Those cases rest on seven slabs, and no other ligand or sort of surface was tested. With two or more ligands on the atom, one search alone can miss a far lower form. "], "members": [{"member": "HfF₄(-111)", "note": "[Hf's share of the crystal] + 4 H₂ → HfH₄ + 4 HF. It doesn't depend on the face.", "r²SCAN+rVV10": 12.35, "HSE06-D3(BJ)": 11.19, "rev-vdW-DF2": 11.39, "RPBE": 9.42, "ωB97M-V": 11.78}, {"member": "HfF₄(100)", "note": "[Hf's share of the crystal] + 4 H₂ → HfH₄ + 4 HF. It doesn't depend on the face.", "r²SCAN+rVV10": 12.35, "HSE06-D3(BJ)": 11.19, "rev-vdW-DF2": 11.39, "RPBE": 9.42, "ωB97M-V": 11.78}, {"member": "HfF₄(100) with one added HfF₄ unit", "note": "[Hf's share of the crystal] + 4 H₂ → HfH₄ + 4 HF. It doesn't depend on the face.", "r²SCAN+rVV10": 12.35, "HSE06-D3(BJ)": 11.19, "rev-vdW-DF2": 11.39, "RPBE": 9.42, "ωB97M-V": 11.78}, {"member": "SnF₄(001)", "note": "[Sn's share of the crystal] + 4 H₂ → SnH₄ + 4 HF. It doesn't depend on the face.", "r²SCAN+rVV10": 3.69, "HSE06-D3(BJ)": 2.55, "rev-vdW-DF2": 2.86, "RPBE": 1.49, "ωB97M-V": 3.05}, {"member": "β-ZrF₄(-111)", "note": "[Zr's share of the crystal] + 4 H₂ → ZrH₄ + 4 HF. It doesn't depend on the face.", "r²SCAN+rVV10": 12.28, "HSE06-D3(BJ)": 11.23, "rev-vdW-DF2": 11.45, "RPBE": 9.5, "ωB97M-V": 11.8}, {"member": "β-ZrF₄(100)", "note": "[Zr's share of the crystal] + 4 H₂ → ZrH₄ + 4 HF. It doesn't depend on the face.", "r²SCAN+rVV10": 12.28, "HSE06-D3(BJ)": 11.23, "rev-vdW-DF2": 11.45, "RPBE": 9.5, "ωB97M-V": 11.8}, {"member": "β-ZrF₄(100) with one added ZrF₄ unit", "note": "[Zr's share of the crystal] + 4 H₂ → ZrH₄ + 4 HF. It doesn't depend on the face.", "r²SCAN+rVV10": 12.28, "HSE06-D3(BJ)": 11.23, "rev-vdW-DF2": 11.45, "RPBE": 9.5, "ωB97M-V": 11.8}], "agreement": {"margin": 0.03, "all methods but RPBE": {"on_each_member's_sign": {"agree": 7, "disagree": 0}, "on_each_pair's_order": {"agree": 6, "disagree": 9, "too_close_to_tell": 6}}, "all methods": {"on_each_member's_sign": {"agree": 7, "disagree": 0}, "on_each_pair's_order": {"agree": 6, "disagree": 9, "too_close_to_tell": 6}}, "HSE06-D3(BJ) against r²SCAN+rVV10": {"on_each_member's_sign": {"agree": 7, "disagree": 0}, "on_each_pair's_order": {"agree": 6, "disagree": 9, "too_close_to_tell": 6}, "mean_difference": -1.11, "mean_absolute_difference_as_percent_of_the_mean_size": 10.0, "mean_absolute_difference_in_changes_between_members_as_percent_of_their_mean_size": 2.5}, "rev-vdW-DF2 against r²SCAN+rVV10": {"on_each_member's_sign": {"agree": 7, "disagree": 0}, "on_each_pair's_order": {"agree": 6, "disagree": 9, "too_close_to_tell": 6}, "mean_difference": -0.886, "mean_absolute_difference_as_percent_of_the_mean_size": 8.0, "mean_absolute_difference_in_changes_between_members_as_percent_of_their_mean_size": 3.0}, "ωB97M-V against r²SCAN+rVV10": {"on_each_member's_sign": {"agree": 7, "disagree": 0}, "on_each_pair's_order": {"agree": 6, "disagree": 0, "too_close_to_tell": 15}, "mean_difference": -0.541, "mean_absolute_difference_as_percent_of_the_mean_size": 4.9, "mean_absolute_difference_in_changes_between_members_as_percent_of_their_mean_size": 2.9}, "RPBE against r²SCAN+rVV10": {"on_each_member's_sign": {"agree": 7, "disagree": 0}, "on_each_pair's_order": {"agree": 6, "disagree": 9, "too_close_to_tell": 6}, "mean_difference": -2.76, "mean_absolute_difference_as_percent_of_the_mean_size": 24.9, "mean_absolute_difference_in_changes_between_members_as_percent_of_their_mean_size": 10.1}}}, {"quantity": "the energy to take up the last ligand from another reagent, in eV", "methods_and_checks": ["A model of a step in thermal atomic layer etching. Materials and reagents are varied systematically, so this pair needn't be a known or workable etch. Each value is the energy of its equation's right side less the left, so a large positive one is a very unfavourable step. What isn't in square brackets is a gas. Each gas is the one written molecule, though some would condense or form dimers, as those of Al and Ga do strongly. Plane-wave PAW DFT, with no zero-point terms. Learned potentials proposed the structures, r²SCAN+rVV10 converged them, and any other method is a single point on those. RPBE has no dispersion term, so can put a state that dispersion binds, as it does a large adsorbed molecule, far too high. This sort missed our check against the temperatures at which chlorosilanes and TiCl₄ begin to etch fluoride powders, which tests only an order. Over 17 cases, the energy of an atom's whole removal from one flat face in r²SCAN+rVV10 put 28 of 38 like pairs (74%) in the measured order, where the mark was 75% and chance gives 50%. Those cases rest on seven slabs, and no other ligand or sort of surface was tested. With two or more ligands on the atom, one search alone can miss a far lower form. "], "members": [{"member": "HfF₄(-111)", "note": "[Hf with 3 H] + SiH₄ → [Hf with 4 H] + SiH₃F. With 3 H, a form with a ligand on a neighbouring atom may lie lower. With 3 H, 1 H lies under the surface, and no way there was calculated. So that state's energy isn't that of binding on top. With 4 H, a form with a ligand on a neighbouring atom may lie lower. With 4 H, 2 H lie under the surface, and no way there was calculated. So that state's energy isn't that of binding on top. This slab ends otherwise than ZrF₄'s of the same face, with two terminal F on the site for one, so their difference isn't the element's.", "r²SCAN+rVV10": 0.94, "HSE06-D3(BJ)": 0.79, "rev-vdW-DF2": 0.81, "RPBE": 0.67, "ωB97M-V": 0.88}, {"member": "HfF₄(100)", "note": "[Hf with 3 H] + SiH₄ → [Hf with 4 H] + SiH₃F. With 3 H, a form with a ligand on a neighbouring atom may lie lower. With 3 H, 2 H lie under the surface, and no way there was calculated. So that state's energy isn't that of binding on top. With 4 H, a form with a ligand on a neighbouring atom may lie lower. With 4 H, 3 H lie under the surface, and no way there was calculated. So that state's energy isn't that of binding on top.", "r²SCAN+rVV10": 0.98, "HSE06-D3(BJ)": 0.9, "rev-vdW-DF2": 0.9, "RPBE": 0.91, "ωB97M-V": 0.99}, {"member": "HfF₄(100) with one added HfF₄ unit", "note": "[Hf with 3 H] + SiH₄ → [Hf with 4 H] + SiH₃F. It starts from a rebuilt surface, 0.09 eV below the prepared one in r²SCAN+rVV10, in which the Hf atom has 6 F as neighbours. HSE06-D3(BJ), rev-vdW-DF2 and above all RPBE put the prepared surface below the rebuilt one, which shifts their values wherever only one side is rebuilt. With 3 H, a form with a ligand on a neighbouring atom may lie lower. With 3 H, 1 H lies under the surface, and no way there was calculated. So that state's energy isn't that of binding on top. With 3 H, the Hf atom has moved 2.8 Å from its place in the rebuilt surface. With 4 H, a form with a ligand on a neighbouring atom may lie lower. With 4 H, 1 H lies under the surface, and no way there was calculated. So that state's energy isn't that of binding on top. With 4 H, the Hf atom has moved 2.8 Å from its place in the rebuilt surface.", "r²SCAN+rVV10": 0.78, "HSE06-D3(BJ)": 0.63, "rev-vdW-DF2": 0.66, "RPBE": 0.5, "ωB97M-V": 0.74}, {"member": "SnF₄(001)", "note": "[Sn with 3 H] + SiH₄ → [Sn with 4 H] + SiH₃F. With 3 H, 1 H lies under the surface, and no way there was calculated. So that state's energy isn't that of binding on top. With 4 H, 1 H lies under the surface, and no way there was calculated. So that state's energy isn't that of binding on top. By a learned potential, the surface with 4 H on its Sn atom and 4 F fewer is metastable by about 2.7 eV.", "r²SCAN+rVV10": 0.12, "HSE06-D3(BJ)": 0.04, "rev-vdW-DF2": -0.13, "RPBE": -0.26, "ωB97M-V": 0.14}, {"member": "amorphous HfF₄", "note": "[Hf with 3 H] + SiH₄ → [Hf with 4 H] + SiH₃F. With 3 H, a form with a ligand on a neighbouring atom may lie lower. With 3 H, 2 H lie under the surface, and no way there was calculated. So that state's energy isn't that of binding on top. With 3 H, 1 of the surface's own F has gone to a new site, and that state's energy includes this, on which the methods can differ much. With 4 H, a form with a ligand on a neighbouring atom may lie lower. With 4 H, 2 H lie under the surface, and no way there was calculated. So that state's energy isn't that of binding on top. With 4 H, 1 of the surface's own F has gone to a new site, and that state's energy includes this, on which the methods can differ much. Its own record lists a doubt.", "r²SCAN+rVV10": 0.75, "HSE06-D3(BJ)": 0.59, "rev-vdW-DF2": 0.62, "RPBE": 0.45, "ωB97M-V": 0.73}, {"member": "amorphous HfOF₂", "note": "[Hf with 3 H] + SiH₄ → [Hf with 4 H] + SiH₃F. It starts from a rebuilt surface, 0.24 eV below the prepared one in r²SCAN+rVV10, in which the Hf atom has moved 2.1 Å and has 6 F and 1 O as neighbours. With 3 H, a form with a ligand on a neighbouring atom may lie lower. With 4 H, a form with a ligand on a neighbouring atom may lie lower. Its own record lists a doubt.", "r²SCAN+rVV10": 0.88, "HSE06-D3(BJ)": 0.76, "rev-vdW-DF2": 0.81, "RPBE": 0.72, "ωB97M-V": 0.84}, {"member": "amorphous HfO₂ with 6.7 F per nm²", "note": "[Hf with 3 H] + SiH₄ → [Hf with 4 H] + SiH₃F. It starts from a rebuilt surface, 0.21 eV below the prepared one in r²SCAN+rVV10, in which the Hf atom has 5 F and 1 O as neighbours. An O and an F beside that atom have traded sites. With 3 H, a form with a ligand on a neighbouring atom may lie lower. With 4 H, a form with a ligand on a neighbouring atom may lie lower. With 4 H, 1 H lies under the surface, and no way there was calculated. So that state's energy isn't that of binding on top. The whole face can rebuild to a lower form. Its own record lists a doubt.", "r²SCAN+rVV10": 1.01, "HSE06-D3(BJ)": 0.89, "rev-vdW-DF2": 0.94, "RPBE": 0.91, "ωB97M-V": 0.96}, {"member": "amorphous ZrF₄", "note": "[Zr with 3 H] + SiH₄ → [Zr with 4 H] + SiH₃F. With 3 H, a form with a ligand on a neighbouring atom may lie lower. With 3 H, 1 H lies under the surface, and no way there was calculated. So that state's energy isn't that of binding on top. With 4 H, a form with a ligand on a neighbouring atom may lie lower. With 4 H, 2 H lie under the surface, and no way there was calculated. So that state's energy isn't that of binding on top. Its own record lists a doubt.", "r²SCAN+rVV10": 0.96, "HSE06-D3(BJ)": 0.93, "rev-vdW-DF2": 0.92, "RPBE": 1.03, "ωB97M-V": 0.95}, {"member": "fluorinated anatase TiO₂(101), with 10.3 F per nm²", "note": "One of its states wasn't found as a sound minimum, though it may have one."}, {"member": "fluorinated monoclinic HfO₂(-111), with 18.3 F per nm²", "note": "[Hf with 3 H] + SiH₄ → [Hf with 4 H] + SiH₃F. It starts from a rebuilt surface, 1.19 eV below the prepared one in r²SCAN+rVV10, in which the Hf atom has already come out onto the surface, 6.3 Å from its site, and has 6 F as neighbours. An O and an F have also traded sites 8 Å from that atom, which gives 0.2 eV of that gain. With 3 H, a form with a ligand on a neighbouring atom may lie lower. With 3 H, 1 H lies under the surface, and no way there was calculated. So that state's energy isn't that of binding on top. With 3 H, 2 of the surface's own O have changed site. That state's energy includes this, on which the methods can differ much. With 3 H, the Hf atom has sunk back towards the slab, which undoes part of the rebuilding. With 4 H, a form with a ligand on a neighbouring atom may lie lower. With 4 H, 1 of the surface's own O has changed site. That state's energy includes this, on which the methods can differ much. With 4 H, the Hf atom has sunk back towards the slab, which undoes part of the rebuilding. The whole face can rebuild to a lower form. Its own record lists a doubt.", "r²SCAN+rVV10": 0.98, "HSE06-D3(BJ)": 0.69, "rev-vdW-DF2": 0.8, "ωB97M-V": 0.86}, {"member": "fluorinated monoclinic ZrO₂(-111), with 18.0 F per nm²", "note": "[Zr with 3 H] + SiH₄ → [Zr with 4 H] + SiH₃F. It starts from a rebuilt surface, 0.85 eV below the prepared one in r²SCAN+rVV10, in which the Zr atom has already come out onto the surface, 6.4 Å from its site, and has 6 F as neighbours. An O and an F have also traded sites 8 Å from that atom, which gives 0.2 eV of that gain. With 3 H, a form with a ligand on a neighbouring atom may lie lower. With 3 H, 1 H lies under the surface, and no way there was calculated. So that state's energy isn't that of binding on top. With 3 H, 2 of the surface's own O have changed site. That state's energy includes this, on which the methods can differ much. With 3 H, the Zr atom has sunk back towards the slab, which undoes part of the rebuilding. With 4 H, a form with a ligand on a neighbouring atom may lie lower. With 4 H, 1 H lies under the surface, and no way there was calculated. So that state's energy isn't that of binding on top. With 4 H, 2 of the surface's own O have changed site. That state's energy includes this, on which the methods can differ much. With 4 H, the Zr atom has sunk back towards the slab, which undoes part of the rebuilding. The whole face can rebuild to a lower form. Its own record lists a doubt.", "r²SCAN+rVV10": 0.98, "HSE06-D3(BJ)": 0.91, "rev-vdW-DF2": 0.99, "RPBE": 1.03, "ωB97M-V": 0.88}, {"member": "fluorinated rutile SnO₂(110), with 9.3 F per nm²", "note": "[Sn with 3 H] + SiH₄ → [Sn with 4 H] + SiH₃F. With 3 H, 2 of the surface's own O have changed site. That state's energy includes this, on which the methods can differ much. With 3 H, the Sn atom has moved 5.9 Å from its site, and is already partly removed. With 4 H, the Sn atom has moved 7.2 Å from its site, and is already partly removed. By a learned potential, the surface with 3 H on its Sn atom and 3 F fewer is metastable by about 4.8 eV. Its own record lists a doubt.", "r²SCAN+rVV10": 0.29, "HSE06-D3(BJ)": 0.27, "rev-vdW-DF2": 0.08, "RPBE": -0.08, "ωB97M-V": 0.34}, {"member": "β-ZrF₄(-111)", "note": "[Zr with 3 H] + SiH₄ → [Zr with 4 H] + SiH₃F. With 3 H, a form with a ligand on a neighbouring atom may lie lower. With 3 H, 2 H lie under the surface, and no way there was calculated. So that state's energy isn't that of binding on top. With 3 H, the Zr atom has moved 3.1 Å from its site. With 4 H, a form with a ligand on a neighbouring atom may lie lower. With 4 H, 2 H lie under the surface, and no way there was calculated. So that state's energy isn't that of binding on top. With 4 H, the Zr atom has moved 3.1 Å from its site.", "r²SCAN+rVV10": 0.75, "HSE06-D3(BJ)": 0.61, "rev-vdW-DF2": 0.67, "RPBE": 0.53, "ωB97M-V": 0.71}, {"member": "β-ZrF₄(100)", "note": "[Zr with 3 H] + SiH₄ → [Zr with 4 H] + SiH₃F. With 3 H, a form with a ligand on a neighbouring atom may lie lower. With 3 H, 1 H lies under the surface, and no way there was calculated. So that state's energy isn't that of binding on top. With 4 H, a form with a ligand on a neighbouring atom may lie lower. With 4 H, 2 H lie under the surface, and no way there was calculated. So that state's energy isn't that of binding on top.", "r²SCAN+rVV10": 0.93, "HSE06-D3(BJ)": 0.8, "rev-vdW-DF2": 0.87, "RPBE": 0.84, "ωB97M-V": 0.84}, {"member": "β-ZrF₄(100) with one added ZrF₄ unit", "note": "[Zr with 3 H] + SiH₄ → [Zr with 4 H] + SiH₃F. It starts from a rebuilt surface, 0.06 eV below the prepared one in r²SCAN+rVV10, in which the Zr atom has 6 F as neighbours. HSE06-D3(BJ), rev-vdW-DF2 and above all RPBE put the prepared surface below the rebuilt one, which shifts their values wherever only one side is rebuilt. With 3 H, a form with a ligand on a neighbouring atom may lie lower. With 3 H, 1 H lies under the surface, and no way there was calculated. So that state's energy isn't that of binding on top. With 3 H, the Zr atom has moved 2.8 Å from its place in the rebuilt surface. With 4 H, a form with a ligand on a neighbouring atom may lie lower. With 4 H, 1 H lies under the surface, and no way there was calculated. So that state's energy isn't that of binding on top. With 4 H, the Zr atom has moved 2.8 Å from its place in the rebuilt surface.", "r²SCAN+rVV10": 0.77, "HSE06-D3(BJ)": 0.63, "rev-vdW-DF2": 0.67, "RPBE": 0.52, "ωB97M-V": 0.74}]}, {"quantity": "the energy of the whole removal from this site by that reagent, in eV", "methods_and_checks": ["A model of a step in thermal atomic layer etching. Materials and reagents are varied systematically, so this pair needn't be a known or workable etch. Each value is the energy of its equation's right side less the left, so a large positive one is a very unfavourable step. What isn't in square brackets is a gas. Each gas is the one written molecule, though some would condense or form dimers, as those of Al and Ga do strongly. Plane-wave PAW DFT, with no zero-point terms. Learned potentials proposed the structures, r²SCAN+rVV10 converged them, and any other method is a single point on those. RPBE has no dispersion term, so can put a state that dispersion binds, as it does a large adsorbed molecule, far too high. This sort missed our check against the temperatures at which chlorosilanes and TiCl₄ begin to etch fluoride powders, which tests only an order. Over 17 cases, the energy of an atom's whole removal from one flat face in r²SCAN+rVV10 put 28 of 38 like pairs (74%) in the measured order, where the mark was 75% and chance gives 50%. Those cases rest on seven slabs, and no other ligand or sort of surface was tested. With two or more ligands on the atom, one search alone can miss a far lower form. "], "members": [{"member": "HfF₄(-111)", "note": "[surface] + 4 SiH₄ → [vacancy] + HfH₄ + 4 SiH₃F. This slab ends otherwise than ZrF₄'s of the same face, with two terminal F on the site for one, so their difference isn't the element's.", "r²SCAN+rVV10": 7.96, "HSE06-D3(BJ)": 7.61, "rev-vdW-DF2": 7.36, "RPBE": 6.2, "ωB97M-V": 7.55}, {"member": "HfF₄(100)", "note": "[surface] + 4 SiH₄ → [vacancy] + HfH₄ + 4 SiH₃F.", "r²SCAN+rVV10": 8.65, "HSE06-D3(BJ)": 8.04, "rev-vdW-DF2": 7.7, "RPBE": 5.85, "ωB97M-V": 8.28}, {"member": "HfF₄(100) with one added HfF₄ unit", "note": "[surface] + 4 SiH₄ → [vacancy] + HfH₄ + 4 SiH₃F. It starts from a rebuilt surface, 0.09 eV below the prepared one in r²SCAN+rVV10, in which the Hf atom has 6 F as neighbours. HSE06-D3(BJ), rev-vdW-DF2 and above all RPBE put the prepared surface below the rebuilt one, which shifts their values wherever only one side is rebuilt.", "r²SCAN+rVV10": 7.21, "HSE06-D3(BJ)": 6.42, "rev-vdW-DF2": 6.28, "ωB97M-V": 6.87}, {"member": "SnF₄(001)", "note": "[surface] + 4 SiH₄ → [vacancy] + SnH₄ + 4 SiH₃F.", "r²SCAN+rVV10": 1.49, "HSE06-D3(BJ)": 0.85, "rev-vdW-DF2": 0.27, "RPBE": -1.23, "ωB97M-V": 0.97}, {"member": "amorphous HfF₄", "note": "[surface] + 4 SiH₄ → [vacancy] + HfH₄ + 4 SiH₃F. Its own record lists a doubt.", "r²SCAN+rVV10": 7.99, "HSE06-D3(BJ)": 7.54, "rev-vdW-DF2": 7.24, "RPBE": 5.75, "ωB97M-V": 7.65}, {"member": "amorphous HfOF₂", "note": "[surface] + 4 SiH₄ → [vacancy] + HfH₄ + 4 SiH₃F. It starts from a rebuilt surface, 0.24 eV below the prepared one in r²SCAN+rVV10, in which the Hf atom has moved 2.1 Å and has 6 F and 1 O as neighbours. Its own record lists a doubt.", "r²SCAN+rVV10": 8.19, "HSE06-D3(BJ)": 7.46, "rev-vdW-DF2": 7.26, "ωB97M-V": 7.89}, {"member": "amorphous HfO₂ with 6.7 F per nm²", "note": "[surface] + 4 SiH₄ → [vacancy] + HfH₄ + 4 SiH₃F. It starts from a rebuilt surface, 0.21 eV below the prepared one in r²SCAN+rVV10, in which the Hf atom has 5 F and 1 O as neighbours. An O and an F beside that atom have traded sites. Around the vacancy, 1 of the surface's own O has changed site. That state's energy includes this, on which the methods can differ much. The whole face can rebuild to a lower form. Its own record lists a doubt.", "r²SCAN+rVV10": 9.53, "HSE06-D3(BJ)": 9.08, "rev-vdW-DF2": 8.64, "RPBE": 7.01, "ωB97M-V": 9.26}, {"member": "amorphous ZrF₄", "note": "[surface] + 4 SiH₄ → [vacancy] + ZrH₄ + 4 SiH₃F. Its own record lists a doubt.", "r²SCAN+rVV10": 8.03, "HSE06-D3(BJ)": 7.68, "rev-vdW-DF2": 7.55, "RPBE": 6.56, "ωB97M-V": 7.74}, {"member": "fluorinated anatase TiO₂(101), with 10.3 F per nm²", "note": "[surface] + 4 SiH₄ → [vacancy] + TiH₄ + 4 SiH₃F. Around the vacancy, 1 of the surface's own O has changed site. That state's energy includes this, on which the methods can differ much.", "r²SCAN+rVV10": 8.23, "HSE06-D3(BJ)": 7.99, "rev-vdW-DF2": 7.55, "RPBE": 5.97, "ωB97M-V": 7.56}, {"member": "fluorinated monoclinic HfO₂(-111), with 18.3 F per nm²", "note": "[surface] + 4 SiH₄ → [vacancy] + HfH₄ + 4 SiH₃F. It starts from a rebuilt surface, 1.19 eV below the prepared one in r²SCAN+rVV10, in which the Hf atom has already come out onto the surface, 6.3 Å from its site, and has 6 F as neighbours. An O and an F have also traded sites 8 Å from that atom, which gives 0.2 eV of that gain. The whole face can rebuild to a lower form. Its own record lists a doubt.", "r²SCAN+rVV10": 7.78, "HSE06-D3(BJ)": 7.4, "rev-vdW-DF2": 7.2, "RPBE": 6.07, "ωB97M-V": 7.46}, {"member": "fluorinated monoclinic ZrO₂(-111), with 18.0 F per nm²", "note": "[surface] + 4 SiH₄ → [vacancy] + ZrH₄ + 4 SiH₃F. It starts from a rebuilt surface, 0.85 eV below the prepared one in r²SCAN+rVV10, in which the Zr atom has already come out onto the surface, 6.4 Å from its site, and has 6 F as neighbours. An O and an F have also traded sites 8 Å from that atom, which gives 0.2 eV of that gain. The whole face can rebuild to a lower form. Its own record lists a doubt.", "r²SCAN+rVV10": 7.72, "HSE06-D3(BJ)": 7.41, "rev-vdW-DF2": 7.25, "RPBE": 6.12, "ωB97M-V": 7.47}, {"member": "fluorinated rutile SnO₂(110), with 9.3 F per nm²", "note": "[surface] + 4 SiH₄ → [vacancy] + SnH₄ + 4 SiH₃F. Its own record lists a doubt.", "r²SCAN+rVV10": 2.88, "HSE06-D3(BJ)": 2.54, "rev-vdW-DF2": 1.68, "RPBE": -0.03, "ωB97M-V": 2.66}, {"member": "β-ZrF₄(-111)", "note": "[surface] + 4 SiH₄ → [vacancy] + ZrH₄ + 4 SiH₃F.", "r²SCAN+rVV10": 7.81, "HSE06-D3(BJ)": 7.36, "rev-vdW-DF2": 7.18, "RPBE": 5.75, "ωB97M-V": 7.51}, {"member": "β-ZrF₄(100)", "note": "[surface] + 4 SiH₄ → [vacancy] + ZrH₄ + 4 SiH₃F.", "r²SCAN+rVV10": 8.51, "HSE06-D3(BJ)": 8.04, "rev-vdW-DF2": 7.72, "RPBE": 5.88, "ωB97M-V": 8.26}, {"member": "β-ZrF₄(100) with one added ZrF₄ unit", "note": "[surface] + 4 SiH₄ → [vacancy] + ZrH₄ + 4 SiH₃F. It starts from a rebuilt surface, 0.06 eV below the prepared one in r²SCAN+rVV10, in which the Zr atom has 6 F as neighbours. HSE06-D3(BJ), rev-vdW-DF2 and above all RPBE put the prepared surface below the rebuilt one, which shifts their values wherever only one side is rebuilt.", "r²SCAN+rVV10": 7.16, "HSE06-D3(BJ)": 6.48, "rev-vdW-DF2": 6.37, "ωB97M-V": 6.88}]}]}